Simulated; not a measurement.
{"formula": "Ca2FeAlO5", "space_group": "Ima2", "property": "relaxed structure and formation energy", "method": {"name": "r²SCAN+U (U = 2.5 eV on Fe)", "program": "dft", "known_error": "On oxides and halides with a U in our tests, it missed measured formation enthalpies by 0.03 eV per atom and volumes by 1% on average. Its competing phases and elements may have used any of our builds. Put on one zero, their energies agreed within 0.13 meV per atom in nine of ten, but about one magnetic run in fifty ended in another state."}, "notes": ["A learned potential took the relaxation's first steps, and DFT finished it. No distortion of lower symmetry was looked for, except any that an order of spins or orbitals brings, so the crystal may be unstable against one.", "The hull is built from a list of measured and predicted phases of these elements, in the same method. Most of those were relaxed by a learned potential and then loosely by DFT, which in a few left the potential's cell as it was.", "The energies of the metals with a U, and of O₂, F₂ and Cl₂, each have a shift that is fitted to measured formation enthalpies.", "A label such as O1 counts that element's sites, in the structure's order.", "The formation energy is relative to fcc Ca, Fe's fitted energy, fcc Al and O₂'s fitted energy.", "Our list of phases has no other structure of this formula, so none was compared.", "The relaxed crystal is itself among the listed phases, one from the Materials Project.", "In our tests on oxides, the gap in r²SCAN with a U missed measured ones by 0.5 eV on average, and was about as often too wide as too narrow.", "r²SCAN+U can choose the wrong magnetic order, or give one to a crystal that really has none."], "values": {"formation_energy_eV_per_atom": -2.922, "energy_above_hull_meV_per_atom": 0, "band_gap_eV": 2.27, "gap_is_direct": false, "least_direct_gap_eV": 2.32, "density_g_per_cm3": 3.73, "volume_Å3_per_atom": 12.01, "magnetic_order": "antiferromagnetic", "kind_of_order_is_decided_in_this_method": true, "net_moment_μB_per_formula_unit": 0.0, "dimensions_of_bonding": 3, "is_polar": true, "nearest_neighbours_Å": {"Al–O": 1.74, "Fe–O": 1.95, "Ca–O": 2.3}, "neighbours": {"Ca": "8 O (7 at 2.30 to 2.56 and 1 at 2.93 Å) [2 more O at 3.44 to 3.52 Å]", "Fe": "6 O (2 at 1.95, 2 at 1.96 and 2 at 2.14 Å) [FeO₆ octahedron, uneven bonds, angles 86 to 95°]", "Al": "4 O (2 at 1.74, 1 at 1.80 and 1 at 1.81 Å) [AlO₄ tetrahedron, angles 107 to 117°]", "O1": "2 Al at 1.80 and 1.81 Å (134° apart) and 2 Ca at 2.38 Å", "O2": "2 Fe at 1.95 and 1.96 Å (167° apart) and 4 Ca at 2.47 to 2.56 Å", "O3": "1 Al at 1.74 Å, 1 Fe at 2.14 Å and 3 Ca (1 at 2.30, 1 at 2.55 and 1 at 2.93 Å)"}, "shortest_distances_of_other_pairs_Å": {"Ca–Fe": 3.06, "Ca–Ca": 3.16, "Ca–Al": 3.26, "Al–Al": 3.32, "Fe–Al": 3.62, "Fe–Fe": 3.88}, "lowest_mixture_of_other_formulas": [{"formula": "Ca2Al2O5", "space_group": "Ima2", "share_of_atoms": 0.5, "formation_energy_eV_per_atom": -3.39, "structure_is_from": "the Materials Project"}, {"formula": "Ca2Fe2O5", "space_group": "Pnma", "share_of_atoms": 0.5, "formation_energy_eV_per_atom": -2.452, "structure_is_from": "the Materials Project"}], "energy_above_that_mixture_meV_per_atom": -1}, "measured": ["Measured: density 3.77 g/cm³.", "Measured: density 3.77 g/cm³ (printed as relative density).", "Measured: density 3.73 g/cm³ (brownmillerite).", "Measured: formation enthalpy -5070 kJ/mol for Ca4Al2Fe2O10 (298 K).", "Measured: formation enthalpy -5080 kJ/mol for Ca4Al2Fe2O10, or -2.925 eV/atom (298 K).", "Measured: formation enthalpy -5066.8 kJ/mol for Ca4Al2Fe2O10, or -2.9175 eV/atom (298 K)."], "structure": {"cell": {"a": 14.342, "b": 5.625, "c": 5.359}, "sites": [["Ca", "8c", 0.1095, 0.0306, 0], ["Fe", "4a", 0, 0, 0.4899], ["Al", "4b", 0.25, 0.5757, 0.0312], ["O", "4b", 0.25, 0.6495, 0.3596], ["O", "8c", 0.0149, 0.7462, 0.2416], ["O", "8c", 0.1463, 0.0724, 0.4633]], "relaxed_in": "r²SCAN+U (U = 2.5 eV on Fe)", "before_relaxation": {"source": "a calculated one from the Materials Project", "space_group": "Ima2", "cell": {"a": 14.474, "b": 5.686, "c": 5.437}, "sites": [["Ca", "8c", 0.1099, 0.0314, 0], ["Fe", "4a", 0, 0, 0.4882], ["Al", "4b", 0.25, 0.5773, 0.0293], ["O", "4b", 0.25, 0.647, 0.3585], ["O", "8c", 0.014, 0.7469, 0.2392], ["O", "8c", 0.147, 0.0705, 0.4575]]}}, "notes_on_the_results": {"notes": ["Through its 8 O, Ca shares faces with 3 Ca and 3 Fe, edges with 1 Fe and 1 Al, and corners with 9 Ca and 3 Al. Through its 6 O, Fe shares faces with 6 Ca, edges with 2 Ca, and corners with 4 Fe (Fe–O–Fe 167°) and 2 Al. Through its 4 O, Al shares edges with 2 Ca, and corners with 6 Ca, 2 Fe and 2 Al (Al–O–Al 134°).", "Occupations of the d shells' natural orbitals, out of 1 for each spin, with U = 2.5 eV on Fe: Fe, majority 1.00 × 3, 0.99, 0.98 and minority 0.31, 0.23, 0.11, 0.10 × 2.", "The band gap is indirect, from the zone-boundary point k = (0.5, 0.5, 0) to the zone-boundary point k = (0.5, 0, 0.5). The least direct gap lies at the zone-boundary point k = (0.5, 0.5, 0). Here k is in the reciprocal axes of the conventional cell."]}, "run_times": {"relaxation_and_ground_state": ["r²SCAN+U single point, 16 runs: from 13 s (18 atoms, 64 k-points, light settings) to 1.7 min (18 atoms, 200 k-points, spin-polarised) on 4 vCPUs, summing to 11 min.", "r²SCAN+U search for the lowest filling of the orbitals (18 atoms, 15 k-points, spin-polarised, light settings): 45 s on 4 vCPUs (Intel Xeon Platinum 8124M).", "r²SCAN+U relaxation, 2 runs (18 atoms, spin-polarised): 31 s (48 k-points, 6 steps) and 40 s (120 k-points, 5 steps) on 4 vCPUs.", "r²SCAN+U single point with band energies, 3 runs (18 atoms, 200 k-points, spin-polarised): from 51 s (bands at 25 k-points) to 1.8 min (bands at 44 k-points) on 4 vCPUs, summing to 4.1 min.", "Together these used 67 vCPU-minutes."]}}